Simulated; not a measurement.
{"formula": "LiNO3", "space_group": "R-3c", "property": "relaxed structure and ground state", "method": {"name": "PBE+D3", "program": "dft", "in_general": "The crystal is relaxed with density functional theory in a plane-wave PAW code, using PBE+D3, with spin. That is PBE, a GGA functional, with the D3(BJ) correction for dispersion forces. DFT starts from a learned potential's guess (PET-MAD or PET-OMat) where that lies near the starting structure, and from the starting structure too where the guess goes far. A few collinear magnetic orders are tried wherever a moment survives, and the relaxation keeps the starting symmetry unless such an order lowers it. All this is at 0 K, for perfectly ordered crystals, without zero-point energy, spin–orbit coupling or a Hubbard U."}, "values": {"volume_Å3_per_atom": 9.65, "density_g_per_cm3": 2.37, "formation_energy_eV_per_atom": -1.034, "band_gap_eV": 3.1, "least_direct_gap_eV": 3.45, "magnetic_order": "none"}, "structure": {"cell": {"a": 4.705, "c": 15.103}, "sites": [["Li", "6b", 0, 0, 0], ["N", "6a", 0, 0, 0.25], ["O", "18e", 0.2678, 0, 0.25]], "relaxed_in": "PBE+D3", "starting_structure": "a calculated one from the Materials Project", "before_relaxation": {"space_group": "R-3c", "cell": {"a": 4.655, "c": 14.836}, "sites": [["Li", "6b", 0, 0, 0], ["N", "6a", 0, 0, 0.25], ["O", "18e", 0.2702, 0, 0.25]]}}, "notes_on_the_results": {"notes": ["Relaxed LiNO₃: space group R-3c, 10 atoms in the primitive cell, 9.65 Å³ per atom, 2.37 g/cm³", "Neighbours: Li has 6 O at 2.15 Å [LiO₆ octahedron]. N has 3 O at 1.26 Å. O has 1 N at 1.26 Å and 2 Li at 2.15 Å. The shortest Li–Li distance is 3.70 Å.", "Formation energy: −1.034 eV per atom, from bcc Li (space group Im-3m), N₂ molecules and O₂ molecules.", "Magnetism: no moments survive from a start with parallel spins.", "Band gap (PBE+D3): 3.10 eV, indirect, from a point near k = (0.24, 0.38, 1) to a point near k = (0, 0, 0.6). The least direct gap is 3.45 eV, at the zone-boundary point k = (0, 0.5, 1). Here k is in the reciprocal axes of the conventional cell."]}, "run_times": {"this_calculation": ["PBE+D3 single point, 2 runs (10 atoms): 3 s (108 k-points, spin-polarised) and 4 s (448 k-points) on 4 vCPUs (AMD EPYC).", "PBE+D3 relaxation (10 atoms, 108 k-points, 7 steps): 4 s on 4 vCPUs (AMD EPYC).", "PBE+D3 single point with band energies, 3 runs (10 atoms, 108 k-points): from 3 s (bands at 31 k-points) to 4 s (bands at 63 k-points) on 4 vCPUs (AMD EPYC), summing to 11 s.", "s-dftd3, D3 dispersion energies at several volumes (10 atoms): 1 s on 4 vCPUs (AMD EPYC).", "Together these used 92 vCPU-seconds."]}}